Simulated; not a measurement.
{"material": "La₃Sn₇ on CdS(10-10)", "family": "metallic compounds on III–V and II–VI semiconductors", "design": {"semiconductor": "CdS", "face": "(10-10)", "contact": "La3Sn7"}, "name": "La₃Sn₇ on CdS(10-10)", "semiconductor": "CdS", "semiconductor_face": "(10-10)", "contact": "La3Sn7", "contact_structure": "relaxed from COD 1563210", "contact_space_group": "Cmmm", "spin": "none, so any magnetic order is left out", "terminating_element": null, "segregated_element": null, "method": "Periodic cells of alternating semiconductor and contact, each with two interfaces and its own orientation of the contact, which takes the strain. The learned potential PET-MAD chose each cell's endings and arrangement. Our DFT code then relaxed all but the semiconductor's middle in r²SCAN (PAW, 480 eV). A barrier joins r²SCAN's Fermi level to the bulk's HSE06 band edges through the electrostatic potential in that middle, with spin–orbit coupling in the valence edge. It and the interface energy are means of the cell's two interfaces. The interface energy is against the bulk semiconductor and the strained contact, whose strain energy is the learned potential's, at the chemical potentials given, which are in the middle of any range that is left free, and against the pure element for any added atoms. That with no reservoir has each cell at the potentials that favour it least, of those that the two crystals allow. A relaxation has settled once its forces are under 0.12 eV/Å and the next step promises under 0.03 eV, or once they are under 0.35 eV/Å and two steps have gained under 0.03 eV.", "check_against_measurements": {"summary": "This method failed its comparison with measurements on such contacts. Against 47 published barriers of cleanly laid contacts on III–V crystals, nearly all pure metals and two on an antimony-covered face, it was 0.30 eV off (root mean square), and 0.19 eV too low on average. The difference between two contacts on one crystal was 0.22 eV off, which is worse than the 0.17 eV of predicting none, though the difference between two semiconductors under one metal did beat that. These compounds, the ordered alloys and interface energies are unchecked. So these values are this method's, and aren't known to be a real contact's.", "properties": {}}, "notes": ["every interface is clean and at 0 K; the search lets the outer 3 to 4 Å of each crystal mix, which for a reactive metal can take up most or all of the contact, as that may be only 11 Å thick", "the search is short and can miss the lowest arrangement, and the barriers have no image lowering or band bending", "the k-mesh is shifted to leave out the zone's centre, so states at a band's very edge aren't sampled; a negative barrier means that the Fermi level lies in the band, and its size is rough", "VASP supplied the band edges' small steps from the k-mesh to the true extrema, and the spin–orbit shift", "the comparison with measurements above has no II–VI crystal; in a separate one, electron barriers on ZnS, ZnTe and CdTe were nearly 0.4 eV too low"], "caution": "Some of these results are doubtful; see the notes after them.", "electron_barrier_eV": -0.13, "hole_barrier_eV": 2.29, "hse06_band_gap_eV": 2.16, "interface_energy_J_per_m2": -0.81, "interface_energy_with_no_reservoir_J_per_m2": 0.26, "values_are": "means over the cells", "cells_without_a_result": 0, "barrier_standard_error_eV": 0.14, "barrier_standard_error_is": "from the 0.14 eV by which such a contact's cells usually scatter", "chemical_potentials_against_the_elements_eV": {"Cd": -0.81, "S": -0.81, "La": -1.26, "Sn": -0.54}, "cells": [{"contact_face": "(010)", "contact_strains_percent": [3.5, -4.8], "area_angstrom2": 84.8, "formula": "Cd42La19S45Sn28", "electron_barrier_eV": -0.13, "hole_barrier_eV": 2.29, "interface_energy_J_per_m2": -0.81, "k_mesh": [4, 2, 1], "largest_force_eV_per_angstrom": 0.072, "relaxation_settled": true, "thickest_mixed_layer_angstrom": 6.8, "contact_atoms": 47, "contact_atoms_over_3.6_angstrom_from_the_semiconductors": 24, "structure_from_the_learned_potential": {"lattice_angstrom": [[0.0, 6.778, 0.0], [-12.511, 0.0, 0.0], [-4.387, -1.35, 42.31]], "species": ["Sn", "Sn", "Sn", "Sn", "Sn", "Sn", "Sn", "Cd", "Cd", "Sn", "La", "La", "La", "La", "S", "S", "S", "S", "S", "Cd", "S", "Cd", "La", "Cd", "Cd", "La", "Cd", "S", "S", "S", "Cd", "S", "S", "Cd", "Cd", "Cd", "S", "Cd", "S", "Cd", "S", "Cd", "S", "Cd", "S", "Cd", "S", "Cd", "S", "Cd", "S", "Cd", "S", "Cd", "S", "Cd", "S", "Cd", "S", "Cd", "S", "Cd", "S", "Cd", "S", "Cd", "S", "Cd", "S", "Cd", "S", "Cd", "S", "Cd", "S", "Cd", "S", "Cd", "S", "Cd", "S", "Cd", "S", "Cd", "S", "Cd", "S", "Cd", "S", "Cd", "S", "La", "Cd", "Cd", "S", "Cd", "S", "Cd", "S", "S", "S", "S", "La", "La", "La", "La", "Sn", "Sn", "Sn", "Sn", "Sn", "Sn", "Sn", "Sn", "La", "La", "La", "La", "Sn", "Sn", "Sn", "Sn", "Sn", "Sn", "Sn", "Sn", "Sn", "Sn", "Sn", "Sn", "La", "La", "La", "La"], "cartesian_positions_angstrom": [[-5.831, 5.633, -17.717], [-2.764, 2.424, -17.69], [-9.266, 2.273, -17.736], [-5.744, 2.082, -17.689], [-2.886, 5.367, -17.636], [-9.185, 5.621, -17.635], [-12.187, 5.731, -17.469], [-12.339, 2.745, -17.423], [-7.546, 3.826, -15.902], [-10.871, 1.209, -15.483], [-7.424, 0.488, -15.414], [-1.736, 0.482, -15.281], [-4.444, 3.794, -14.996], [-10.587, 4.694, -14.525], [-4.206, 6.392, -13.839], [-2.215, 2.67, -13.481], [-0.309, 5.911, -13.189], [-8.454, 6.09, -13.108], [-6.072, 3.138, -12.353], [-2.538, 5.004, -12.211], [-10.047, 3.169, -12.001], [-8.028, 1.494, -11.911], [-12.431, 1.574, -11.816], [-4.301, 1.308, -11.817], [-4.747, 4.623, -10.447], [-8.389, 4.9, -10.449], [-12.042, 4.646, -10.364], [-6.296, 0.099, -10.339], [-2.267, 1.101, -10.185], [-10.563, 0.018, -10.242], [-2.053, 3.669, -9.835], [-6.328, 4.108, -8.137], [-10.273, 4.13, -7.978], [-2.143, 0.1, -7.818], [-6.249, 6.707, -7.762], [-10.483, 6.694, -7.654], [-2.116, 4.352, -7.432], [-8.303, 3.345, -6.575], [-8.338, 0.794, -6.638], [-4.34, 3.418, -6.607], [-4.247, 0.874, -6.614], [-12.36, 3.438, -6.621], [-12.535, 0.887, -6.624], [-4.17, 0.003, -4.214], [-4.17, 4.226, -4.214], [-12.511, 0.003, -4.214], [-12.511, 4.226, -4.214], [-8.341, 0.003, -4.214], [-8.341, 4.226, -4.214], [-6.256, 3.392, -3.01], [-6.256, 0.837, -3.01], [-2.085, 3.392, -3.01], [-2.085, 0.837, -3.01], [-10.426, 3.392, -3.01], [-10.426, 0.837, -3.01], [-2.085, 0.003, -0.602], [-2.085, 4.226, -0.602], [-10.426, 0.003, -0.602], [-10.426, 4.226, -0.602], [-6.256, 0.003, -0.602], [-6.256, 4.226, -0.602], [-4.17, 3.392, 0.602], [-4.17, 0.837, 0.602], [-12.511, 3.392, 0.602], [-12.511, 0.837, 0.602], [-8.341, 3.392, 0.602], [-8.341, 0.837, 0.602], [-12.511, 0.003, 3.01], [-12.511, 4.226, 3.01], [-8.341, 0.003, 3.01], [-8.341, 4.226, 3.01], [-4.17, 0.003, 3.01], [-4.17, 4.226, 3.01], [-2.085, 3.392, 4.214], [-2.085, 0.837, 4.214], [-10.426, 3.392, 4.214], [-10.426, 0.837, 4.214], [-6.256, 3.392, 4.214], [-6.256, 0.837, 4.214], [-10.456, 0.069, 6.644], [-10.425, 4.282, 6.666], [-6.345, 0.089, 6.605], [-6.413, 4.325, 6.544], [-2.156, -0.145, 6.518], [-1.977, 4.111, 6.655], [-12.366, 3.366, 7.903], [-4.184, 0.923, 7.688], [-4.343, 3.618, 7.756], [-8.37, 0.956, 7.91], [-8.355, 3.51, 7.955], [-0.122, 0.756, 7.934], [-2.461, 1.772, 9.698], [-7.717, 0.105, 10.186], [-4.022, 4.851, 10.092], [-8.404, 4.423, 10.314], [-11.886, 0.397, 10.509], [0.02, 3.082, 10.611], [-10.634, 4.923, 11.361], [-2.1, 6.313, 11.347], [-5.64, 6.192, 11.504], [-3.639, 2.914, 11.939], [-8.275, 1.712, 12.128], [-7.078, 4.208, 12.969], [-1.256, 4.225, 13.111], [-4.021, 0.658, 13.46], [-10.425, 0.914, 13.632], [-10.356, 4.282, 14.237], [-7.133, 0.825, 14.401], [-1.002, 0.937, 14.581], [-4.114, 4.352, 14.754], [-8.814, 5.966, 16.109], [-11.946, 2.722, 16.239], [-5.714, 2.579, 16.352], [-2.546, 6.073, 16.535], [-8.819, 2.61, 17.15], [-5.724, 5.974, 17.327], [-2.552, 2.654, 17.256], [-11.922, 5.979, 17.157], [-7.242, 0.936, 19.643], [-4.139, 4.32, 19.664], [-0.988, 0.887, 19.596], [-10.368, 4.333, 19.559], [-10.373, 0.874, 19.546], [-7.23, 4.208, 19.642], [-4.132, 0.923, 19.671], [-0.998, 4.399, 19.608], [-8.814, 5.967, 21.787], [-5.684, 2.532, 22.149], [-2.581, 6.128, 21.99], [-11.948, 2.61, 21.733], [-11.935, 5.983, 22.237], [-8.855, 2.57, 22.112], [-5.714, 5.908, 22.254], [-2.54, 2.75, 22.129]]}, "structure_relaxed_in_r2scan": {"lattice_angstrom": [[0.0, 6.778, 0.0], [-12.511, 0.0, 0.0], [-4.348, -1.21, 42.598]], "species": ["Sn", "Sn", "Sn", "Sn", "Sn", "Sn", "Sn", "Cd", "Cd", "Sn", "La", "La", "La", "La", "S", "S", "S", "S", "S", "Cd", "S", "Cd", "La", "Cd", "Cd", "La", "Cd", "S", "S", "S", "Cd", "S", "S", "Cd", "Cd", "Cd", "S", "Cd", "S", "Cd", "S", "Cd", "S", "Cd", "S", "Cd", "S", "Cd", "S", "Cd", "S", "Cd", "S", "Cd", "S", "Cd", "S", "Cd", "S", "Cd", "S", "Cd", "S", "Cd", "S", "Cd", "S", "Cd", "S", "Cd", "S", "Cd", "S", "Cd", "S", "Cd", "S", "Cd", "S", "Cd", "S", "Cd", "S", "Cd", "S", "Cd", "S", "Cd", "S", "Cd", "S", "La", "Cd", "Cd", "S", "Cd", "S", "Cd", "S", "S", "S", "S", "La", "La", "La", "La", "Sn", "Sn", "Sn", "Sn", "Sn", "Sn", "Sn", "Sn", "La", "La", "La", "La", "Sn", "Sn", "Sn", "Sn", "Sn", "Sn", "Sn", "Sn", "Sn", "Sn", "Sn", "Sn", "La", "La", "La", "La"], "cartesian_positions_angstrom": [[-5.915, 5.259, -17.788], [-2.825, 2.309, -17.716], [-9.374, 2.121, -17.941], [-5.858, 2.1, -17.778], [-2.877, 5.319, -17.666], [-9.236, 5.204, -17.792], [-12.191, 5.762, -17.517], [-12.374, 2.819, -17.411], [-7.718, 3.552, -15.858], [-10.871, 1.251, -15.53], [-7.58, 0.251, -15.697], [-1.748, 0.451, -15.273], [-4.512, 3.746, -14.888], [-10.62, 4.778, -14.502], [-4.178, 6.371, -13.858], [-2.27, 2.659, -13.477], [-0.337, 5.943, -13.166], [-8.455, 6.299, -13.16], [-6.0, 3.292, -12.237], [-2.541, 5.042, -12.166], [-10.186, 3.391, -11.954], [-8.23, 2.292, -13.297], [-12.399, 1.584, -11.79], [-4.343, 1.322, -11.81], [-4.657, 4.657, -10.339], [-8.25, 5.072, -10.635], [-11.946, 4.696, -10.281], [-6.084, 0.064, -10.315], [-2.242, 1.104, -10.194], [-10.535, 0.083, -10.225], [-1.944, 3.682, -9.825], [-6.288, 4.119, -8.072], [-10.284, 4.147, -7.946], [-2.103, 0.11, -7.851], [-6.19, 6.722, -7.781], [-10.438, 6.715, -7.678], [-2.094, 4.371, -7.41], [-8.286, 3.347, -6.605], [-8.293, 0.793, -6.63], [-4.305, 3.41, -6.611], [-4.19, 0.872, -6.593], [-12.352, 3.43, -6.625], [-12.507, 0.88, -6.611], [-4.17, 0.003, -4.214], [-4.17, 4.226, -4.214], [-12.511, 0.003, -4.214], [-12.511, 4.226, -4.214], [-8.341, 0.003, -4.214], [-8.341, 4.226, -4.214], [-6.256, 3.392, -3.01], [-6.256, 0.837, -3.01], [-2.085, 3.392, -3.01], [-2.085, 0.837, -3.01], [-10.426, 3.392, -3.01], [-10.426, 0.837, -3.01], [-2.085, 0.003, -0.602], [-2.085, 4.226, -0.602], [-10.426, 0.003, -0.602], [-10.426, 4.226, -0.602], [-6.256, 0.003, -0.602], [-6.256, 4.226, -0.602], [-4.17, 3.392, 0.602], [-4.17, 0.837, 0.602], [-12.511, 3.392, 0.602], [-12.511, 0.837, 0.602], [-8.341, 3.392, 0.602], [-8.341, 0.837, 0.602], [-12.511, 0.003, 3.01], [-12.511, 4.226, 3.01], [-8.341, 0.003, 3.01], [-8.341, 4.226, 3.01], [-4.17, 0.003, 3.01], [-4.17, 4.226, 3.01], [-2.085, 3.392, 4.214], [-2.085, 0.837, 4.214], [-10.426, 3.392, 4.214], [-10.426, 0.837, 4.214], [-6.256, 3.392, 4.214], [-6.256, 0.837, 4.214], [-10.468, 0.053, 6.661], [-10.477, 4.271, 6.644], [-6.282, 0.076, 6.609], [-6.378, 4.322, 6.548], [-2.121, -0.082, 6.56], [-2.003, 4.17, 6.619], [-12.447, 3.364, 7.894], [-4.166, 0.951, 7.726], [-4.306, 3.678, 7.833], [-8.342, 0.98, 7.774], [-8.38, 3.516, 7.912], [-0.101, 0.766, 7.975], [-2.508, 1.687, 9.837], [-7.73, 0.155, 10.101], [-4.057, 4.898, 10.205], [-8.519, 4.56, 10.191], [-11.724, 0.575, 10.59], [-0.09, 3.133, 10.601], [-10.738, 4.92, 11.412], [-2.168, 6.268, 11.5], [-5.773, 6.185, 11.576], [-3.848, 2.866, 11.97], [-8.766, 1.781, 11.656], [-7.164, 3.884, 12.725], [-1.273, 4.129, 13.22], [-4.094, 0.606, 13.556], [-10.291, 0.894, 13.676], [-10.255, 4.243, 14.275], [-7.126, 0.958, 14.686], [-0.956, 0.906, 14.506], [-4.179, 4.238, 14.782], [-8.779, 5.917, 16.216], [-11.899, 2.713, 16.203], [-5.644, 2.553, 16.642], [-2.522, 6.026, 16.475], [-8.812, 2.61, 17.327], [-5.72, 5.945, 17.327], [-2.472, 2.639, 17.285], [-11.889, 5.962, 17.189], [-7.2, 0.905, 19.777], [-4.104, 4.355, 19.7], [-0.958, 0.825, 19.668], [-10.317, 4.366, 19.699], [-10.346, 0.824, 19.711], [-7.163, 4.257, 19.81], [-4.133, 0.932, 19.713], [-0.918, 4.364, 19.674], [-8.772, 5.973, 21.967], [-5.636, 2.613, 22.521], [-2.532, 6.033, 21.847], [-11.892, 2.54, 21.893], [-11.893, 5.881, 22.434], [-8.768, 2.594, 22.262], [-5.661, 5.981, 22.441], [-2.503, 2.682, 22.101]]}}], "notes_on_the_results": {"notes": ["at electron barriers under 0.18 eV the Fermi level is inside r²SCAN's own conduction band, whose electrons may hold the barrier up", "in its cell the two crystals have mixed, so the interface isn't abrupt: the barrier there is that of the mixed layer found, and not of the contact's own crystal and face, and the interface energy includes the heat of that reaction, as far as this thin cell and short search let it go", "the search could add or remove atoms at the chemical potentials given, as if from a reservoir, and the interface energy includes what that gained; had the two crystals been their only source, with pure elements left over, the same cells would give 0.26 J/m², or less if those elements reacted in turn", "the calculated gap is 0.2 to 0.4 eV narrower than the measured one"]}, "run_times": ["structure search with the learned potential PET-MAD (134 atoms): 894 s on 16 vCPUs (AMD EPYC).", "r²SCAN relaxation in our DFT code (134 atoms): 811 s on 16 vCPUs (AMD EPYC).", "r²SCAN single point in our DFT code (134 atoms): 909 s on 16 vCPUs (AMD EPYC)."]}